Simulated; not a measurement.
{"formula": "Ca(OH)2", "space_group": "P2_1/c", "property": "Seebeck coefficient against doping and temperature", "of": {"carriers": "holes"}, "method": {"name": "Boltzmann equation at a constant relaxation time, on r²SCAN's bands with spin–orbit coupling", "program": "The DFT code and BoltzTraP2 26.3.1", "known_error": "In our only tests with gaps over 1 eV in r²SCAN, on three oxides and TiCoSb, whose gaps reach 2.2 eV, it fell short of all 14 measured coefficients, typically by a third."}, "notes": ["BoltzTraP2 interpolated the bands from 238 k-points that symmetry leaves distinct, and misses further points near the edges by about 1 meV.", "Each mass is that of one parabolic band with as many holes and the same conductivity or Seebeck coefficient.", "While one sign of carrier conducts, the coefficient depends on how the relaxation time changes with energy, and not on its length. The second set of values has scattering in proportion to the density of states, which in doped crystals missed measurements by more, nearly always falling short, and sometimes had the wrong sign.", "Doping only moves the Fermi level in the static crystal's bands, which is crude at 10²¹ per cm³. Phonon drag and polarons are left out, and whether the crystal can be so doped or so heated isn't calculated.", "The remaining notes are on the crystal's structure and ground state.", "A real form can lie above another if it is made at high pressure or temperature. DFT can also misrank two forms, as r²SCAN puts rutile above anatase, and hcp Co above bcc.", "The gap in r²SCAN is typically 20 to 30% too narrow, by our tests."], "caution": "Some of these results are doubtful; see the notes after them.", "values": {"net_doping_per_cm3": [1e+18, 1e+19, 1e+20, 1e+21], "seebeck_coefficient_microvolt_per_K": {"300 K": [730, 532, 336, 154], "600 K": [803, 605, 407, 211], "900 K": [838, 640, 442, 244]}, "seebeck_coefficient_with_scattering_by_density_of_states_microvolt_per_K": {"300 K": [666, 468, 275, 118], "600 K": [767, 569, 372, 183], "900 K": [809, 610, 412, 216]}, "seebeck_coefficient_by_axis_microvolt_per_K": {"best conducting": {"300 K": [732, 534, 338, 156], "600 K": [802, 603, 405, 208], "900 K": [832, 633, 435, 236]}, "second": {"300 K": [726, 528, 331, 144], "600 K": [818, 620, 423, 233], "900 K": [899, 701, 503, 312]}, "third": {"300 K": [677, 479, 283, 109], "600 K": [839, 641, 446, 276], "900 K": [952, 754, 556, 368]}}, "conductivity_over_relaxation_time_1e18_per_ohm_m_s": {"300 K": [0.011, 0.11, 1.1, 10], "600 K": [0.0092, 0.092, 0.92, 8.7], "900 K": [0.0074, 0.074, 0.74, 7.1]}, "conductivity_over_relaxation_time_by_axis_1e18_per_ohm_m_s": {"best conducting": {"300 K": [0.032, 0.32, 3.2, 29], "600 K": [0.026, 0.26, 2.6, 25], "900 K": [0.021, 0.21, 2.0, 19]}, "second": {"300 K": [0.0014, 0.014, 0.14, 1.2], "600 K": [0.0011, 0.011, 0.11, 1.0], "900 K": [0.0011, 0.011, 0.11, 1.0]}, "third": {"300 K": [0.00089, 0.0088, 0.084, 0.57], "600 K": [0.0006, 0.006, 0.059, 0.55], "900 K": [0.0007, 0.007, 0.07, 0.72]}}, "fermi_level_below_the_valence_band_top_eV": {"300 K": [-0.15, -0.1, -0.03, 0.04], "600 K": [-0.37, -0.25, -0.13, 0.0], "900 K": [-0.6, -0.43, -0.25, -0.06]}, "conductivity_mass_in_electron_masses": {"300 K": [2.5, 2.5, 2.5, 2.7], "600 K": [3.1, 3.1, 3.1, 3.2], "900 K": [3.8, 3.8, 3.8, 4.0]}, "seebeck_mass_in_electron_masses": {"300 K": [6.3, 6.3, 6.3, 6.3], "600 K": [5.5, 5.5, 5.5, 5.3], "900 K": [4.8, 4.8, 4.8, 4.6]}, "highest_power_factor_over_relaxation_time_1e10_W_per_m_K2_s": {"300 K": 25, "600 K": 39, "900 K": 42}, "doping_at_that_power_factor_per_cm3": {"300 K": 1e+21, "600 K": 1e+21, "900 K": 1e+21}, "seebeck_coefficient_at_that_power_factor_microvolt_per_K": {"300 K": 157, "600 K": 211, "900 K": 244}, "gap_of_these_bands_eV": 5.17}, "structure": {"cell": {"a": 5.416, "b": 6.056, "c": 5.969, "beta": 104.41}, "sites": [["Ca", "4e", 0.1873, 0.0701, 0.3122], ["O", "4e", 0.0928, 0.739, 0.5051], ["O", "4e", 0.4267, 0.1224, 0.7213], ["H", "4e", 0.2747, 0.723, 0.5767], ["H", "4e", 0.3677, 0.5002, 0.2976]], "relaxed_in": "r²SCAN", "starting_structure": "a calculated one from the Materials Project"}, "ground_state": {"method": "r²SCAN", "program": "dft", "energy_above_hull_meV_per_atom": 20, "magnetic_order": "none"}, "notes_on_the_results": {"notes": ["The bands have a gap of 5.17 eV, against a gap of 5.17 eV without spin–orbit coupling.", "Within 0.3 eV of their top, the valence bands have maxima at Γ (one valley), at the zone-boundary point k = (0, 0.5, 0) (one valley, 0.06 eV lower) and at Γ (one valley, 0.26 eV lower). Here k is in the reciprocal axes of the conventional cell. Valleys with a barrier of under 15 meV between them count as one.", "The values without an axis are for grains of all orientations side by side. In so low a symmetry the axes are the conductivity's principal ones, which are found anew at each doping and temperature. It can conduct under 5% as well along the second and along the third as it does at best, so the coefficient there is of little use.", "The highest power factor is sought among the dopings of 10¹⁷ to 10²¹ per cm³ that give the coefficient the carriers' own sign, and leave the Fermi level within 0.5 eV of the gap. At 600 and 900 K it is still rising at one of those limits.", "The remaining notes are on the crystal's structure and ground state.", "The crystal lies 20 meV per atom above another structure of this formula, a measured one (COD 1001769) in space group P-3m1."]}, "run_times": {"this_property": ["r²SCAN+SOC single point with band energies, 3 runs (20 atoms, 48 k-points): from 16 s (bands at 41 k-points) to 54 s (bands at 166 k-points) on 16 vCPUs (Intel Xeon), summing to 96 s.", "BoltzTraP2, band interpolation and Boltzmann transport (20 atoms, 13 bands, 238 irreducible k-points): 7 s on 4 vCPUs (AMD EPYC).", "BoltzTraP2, band interpolation and search for valleys (20 atoms, 13 bands, 238 irreducible k-points): 5 s on 4 vCPUs (AMD EPYC).", "Together these used 26 vCPU-minutes."]}}